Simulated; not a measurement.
{"formula": "Mg9Si5", "space_group": "R32", "property": "band gap under pressure", "method": {"name": "r²SCAN, from cells of slightly less and more volume with the shape and atoms relaxed, at 0 K", "program": "dft", "known_error": "In our tests of r²SCAN on nine mostly stiff crystals without moments, the gap's dE/d ln V was on average 1.0 eV from the measured one and its dE/dP 7 meV per GPa, though a soft crystal's error per GPa can be many times that."}, "caution": "Some of these results are doubtful; see the notes after them.", "values": {"gap_slope_with_pressure_meV_per_GPa": -11.4, "gap_slope_with_log_volume_eV": 0.7, "least_direct_gap_slope_with_log_volume_eV": 0.37, "hydrostatic_bulk_modulus_GPa": 61.2}, "structure": {"cell": {"a": 7.152, "c": 36.812}, "sites": [["Mg", "9d", 0.2566, 0, 0], ["Mg", "9e", 0.7477, 0, 0.5], ["Mg", "18f", 0.0153, 0.2694, 0.8892], ["Mg", "18f", 0.0155, 0.607, 0.0543], ["Si", "6c", 0, 0, 0.0557], ["Si", "6c", 0, 0, 0.1665], ["Si", "6c", 0, 0, 0.2335], ["Si", "6c", 0, 0, 0.3314], ["Si", "6c", 0, 0, 0.4423]], "relaxed_in": "r²SCAN", "starting_structure": "a calculated one from the Open Quantum Materials Database"}, "ground_state": {"method": "r²SCAN", "program": "dft", "energy_above_hull_meV_per_atom": 81, "band_gap_eV": 0.18, "magnetic_order": "none"}, "notes_on_the_results": {"notes": ["With 1% less and more volume (steps of 0.01 in ln V), and the shape and atoms relaxed, the pressure changes by +0.62 and −0.60 GPa, which is a bulk modulus of 61.2 GPa. Each 1% of volume changes a by 0.32% and c by 0.35%.", "The r²SCAN gap changes by −7 meV when squeezed and by +7 meV when stretched, so dE/d ln V is 0.70 eV and dE/dP is −11.4 meV per GPa.", "The least direct gap changes by −4 meV when squeezed and by +3 meV when stretched, so its dE/d ln V is 0.37 eV and its dE/dP is −6.1 meV per GPa.", "A slope of under 1 eV in the volume is within the method's error, so even its sign is unsure.", "The remaining notes are on the crystal's structure and ground state.", "Another structure of this formula, one from the Materials Project in space group P6_3/m, lies 12 meV per atom below the crystal.", "In r²SCAN, a gap as narrow as this crystal's is often half the real one, or less."]}, "run_times": {"this_property": ["r²SCAN relaxation in a fixed cell, 5 runs (28 atoms, 81 k-points): from 11 s (2 steps) to 38 s (4 steps) on 16 vCPUs, summing to 89 s.", "r²SCAN single point with band energies, 3 runs (28 atoms, 49 k-points, bands at 40 k-points): 13 to 33 s each on 16 vCPUs, summing to 65 s.", "Together these used 41 vCPU-minutes."]}}